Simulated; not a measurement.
{"formula": "NaMoF6", "space_group": "C2/m", "property": "band gap and magnetic moments under pressure", "method": {"name": "r²SCAN+U (U = 2.7 eV on Mo), from cells of slightly less and more volume with the shape and atoms relaxed, at 0 K", "program": "dft", "known_error": "In our tests of r²SCAN on nine mostly stiff crystals without moments, the gap's dE/d ln V was on average 1.0 eV from the measured one and its dE/dP 7 meV per GPa, though a soft crystal's error per GPa can be many times that, and those tests say nothing of a magnet's slopes."}, "notes": ["The remaining notes are on the crystal's structure and ground state.", "The gap in r²SCAN+U may be too narrow, but a U on Mo or W can also open a gap in a crystal that is really a metal.", "r²SCAN+U can choose the wrong magnetic order, or give one to a crystal that really has none.", "A U can give moments to a compound with one d electron that really has none, as it does the metal SrVO₃, and VO₂, whose ions really pair.", "With a U, an order of the d orbitals can distort a crystal far more than it really does."], "caution": "Some of these results are doubtful; see the notes after them.", "values": {"gap_slope_with_pressure_meV_per_GPa": -16.4, "gap_slope_with_log_volume_eV": 0.12, "least_direct_gap_slope_with_log_volume_eV": -0.82, "log_moment_slope_with_log_volume": 0.01, "hydrostatic_bulk_modulus_GPa": 7.2}, "structure": {"cell": {"a": 9.71, "b": 5.978, "c": 5.562, "beta": 124.71}, "sites": [["Na", "2a", 0, 0, 0], ["Mo", "2d", 0, 0.5, 0.5], ["F", "4i", 0.2729, 0, 0.1674], ["F", "8j", 0.0498, 0.2724, 0.3276]], "relaxed_in": "r²SCAN+U (U = 2.7 eV on Mo)", "starting_structure": "a calculated one from the Materials Project"}, "ground_state": {"method": "r²SCAN+U", "program": "dft", "energy_above_hull_meV_per_atom": 0, "band_gap_eV": 1.67, "magnetic_order": "ferromagnetic", "kind_of_order_is_decided_in_this_method": false}, "notes_on_the_results": {"notes": ["With 2% less and more volume (steps of 0.02 in ln V), and the shape and atoms relaxed, in the same magnetic order, the pressure changes by +0.15 and −0.14 GPa, which is a bulk modulus of 7.2 GPa. Each 1% of volume changes a by 0.44%, b by 0.01% and c by 0.57%, and the angles too.", "The r²SCAN+U gap changes by −4 meV when squeezed and by +1 meV when stretched, so dE/d ln V is 0.12 eV and dE/dP is −16.4 meV per GPa. The two sides differ, so that slope is rough.", "The least direct gap changes by +13 meV when squeezed and by −19 meV when stretched, so its dE/d ln V is −0.82 eV and its dE/dP is 113.4 meV per GPa.", "The integral of the spin density's size, which is 0.14 μB per atom, changes by −0.02% when squeezed and by +0.01% when stretched, so d ln m/d ln V is 0.01. The net moment doesn't change.", "Its elastic constants didn't settle whether the structure is mechanically stable, and these results are for it with its symmetry kept.", "A slope of under 1 eV in the volume is within the method's error, so even its sign is unsure.", "The remaining notes are on the crystal's structure and ground state.", "The crystal's relaxation moved far from the starting structure.", "The crystal's relaxation began in space group Fm-3m with 8 atoms in the primitive cell, and didn't keep that symmetry.", "The magnetic order is undecided, since the lowest states are too close to rank with confidence."]}, "run_times": {"this_property": ["r²SCAN+U relaxation in a fixed cell, 9 runs (8 atoms, 300 k-points, spin-polarised): from 18 s (2 steps) to 48 s (3 steps) on 16 vCPUs (AMD EPYC), summing to 4.7 min.", "r²SCAN+U single point with band energies, 3 runs (8 atoms, 300 k-points, spin-polarised): from 14 s (bands at 63 k-points) to 16 s (bands at 75 k-points) on 16 vCPUs (AMD EPYC), summing to 44 s.", "Together these used 86 vCPU-minutes."]}}